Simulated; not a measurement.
{"formula": "NaSn5", "space_group": "P-42_1m", "property": "optical response and colour of a metal", "method": {"name": "r²SCAN", "program": "dft", "known_error": "In our tests on 21 metals, its reflectance near 633 nm missed the measured one by 4 percentage points in the median, but by 19 to 28 in copper, TiN and AuAl₂, and in an earlier test by 38 in VN."}, "notes": ["The spectrum is that of independent particles, without local fields or spin–orbit coupling. The free electrons' damping isn't calculated, but taken as 0.1 eV. The transitions between bands are smeared by 0.1 eV, and their lifetimes, which would smooth peaks and dips, are left out.", "A reflectance is a flat surface's at normal incidence, and the colour is that of its mirror reflection in daylight. They and ε are means over polarisations. The film is free-standing and has that mean ε, and the sunlight is AM1.5G. The sphere is far smaller than the wavelength, and a value for a range is a mean over photon energy.", "The lowest plasmon is taken as the first energy at which ε₁ rises through zero with an ε₂ under 2, or under 5 if that zero is sharp. The strongest peak of energy loss can lie far higher. Over 8 eV ε₁ often grazes zero, so the plasmon can be many eV wide, and another zero could have counted. Its energy hasn't been tested against measurement.", "The remaining notes are on the crystal's structure and ground state.", "r²SCAN puts grey tin, the reference for Sn, about 0.1 eV per atom too far below white tin, the metal (against the real difference in Mehl et al., arXiv:2010.07168). So a metal's formation energy can be about 0.1 eV too high for each Sn atom, as our fit to measured intermetallics also finds, with a wide scatter. That changes its energy above the hull only where elemental Sn is a competing phase."], "structure": {"cell": {"a": 6.341, "c": 8.968}, "sites": [["Na", "2c", 0, 0.5, 0.2152], ["Sn", "2a", 0, 0, 0], ["Sn", "4e", 0.1574, 0.6574, 0.8207], ["Sn", "4e", 0.243, 0.743, 0.5077]], "relaxed_in": "r²SCAN", "starting_structure": "a calculated one from the Materials Project"}, "values": {"unscreened_plasma_energy_of_free_electrons_eV": 4.36, "least_unscreened_plasma_energy_over_polarisations_eV": 0.97, "polarisation_of_plasmon_and_onset": "across c", "lowest_plasmon_eV": 12.88, "interband_onset_eV": null, "reflectance_percent": {"450 nm": 57, "550 nm": 54, "633 nm": 53, "650 nm": 53}, "permittivity_at_633_nm": {"ε1": 6.3, "ε2": 22}, "interband_ε2": {"0.5 eV": 12, "0.75 eV": 18, "1 eV": 27, "1.25 eV": 20, "1.5 eV": 18, "2 eV": 22, "3 eV": 20, "5 eV": 5.8}, "colour_CIELAB": {"L*": 79, "a*": 0, "b*": -3, "C*": 3}, "sunlight_absorbed_by_an_opaque_piece_percent": 43, "daylight_through_a_10_nm_film_percent": 19, "width_of_hyperbolic_range_eV": 0.38, "absorption_of_a_small_sphere_in_water_um2_per_um3": {"400 to 700 nm": 12, "700 to 1350 nm": 5.3}, "mean_interband_ε2_from_800_to_2500_nm": 20}, "ground_state": {"method": "r²SCAN", "program": "dft", "energy_above_hull_meV_per_atom": 26, "magnetic_order": "none"}, "notes_on_the_results": {"notes": ["The free electrons' plasma energy is 4.36 eV (5.3 across c and 1.0 along c). The plasmon is given for light polarised across c, where the crystal conducts best. That polarisation's ε₁ first rises through zero at 1.48 eV, but with an ε₂ of 17 that is too damped to count as a plasmon. The lowest zero that is sharp, or has little loss, is the plasmon at 12.88 eV.", "Up to 8 eV, the mean ε₂ of the transitions between bands has local peaks of 28 at 1.0 eV and 23 at 2.1 eV. For light polarised across c, the ε₂ of the transitions between bands is already over 1 at 0.3 eV, the lowest energy that is looked at, so no onset is given. A clear window, in which it stays under 1 just above the plasmon, is looked for only where the plasmon lies under 5 eV.", "At 633 nm, depending on the polarisation, it reflects 53% across c and 51% along c, a contrast of 2 points.", "The absorption of a small sphere of it in water has no strong, clear peak between 0.5 and 5 eV, but rises to 80 μm² per μm³ by 5 eV. The sphere's plasmon needs ε₁ near −3.5 and a small ε₂.", "From 0.3 eV, the lowest energy that is looked at, to 0.68 eV the crystal is hyperbolic: ε₁ is negative for one polarisation and positive for another, and in both larger in size than ε₂. The loss matters least at 0.38 eV, where ε is −155 + 62i across c and 21 + 4.3i along c. Its upper end is set by the negative ε₁, and just beyond it ε is −26 + 28i across c."]}, "run_times": {"this_property": ["r²SCAN single point with independent-particle optics (12 atoms, 245 k-points, 98 empty bands): 42 min on 4 vCPUs (AMD EPYC)."]}}